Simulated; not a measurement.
{"formula": "SrGa2Al2", "space_group": "I4/mmm", "property": "orbital make-up of the electronic states", "method": {"name": "r²SCAN, with Löwdin's projections of the states", "program": "our DFT code", "known_error": "In our tests on 61 crystals, our DFT code and VASP agreed within 0.05 eV on a centre and 1 point on a share nine times in ten, but another choice of orbitals often changes a share by 10 to 60% of itself, and typically moves a centre by 0.1 eV, or by 0.3 for an early metal's d and 0.7 for a metal's p."}, "notes": ["Our DFT code projects the states on free atoms' orbitals, made orthogonal by Löwdin's method, and our own script averages over energy, so counts and shares are approximate.", "A shell's centre is the mean energy of the middle 80% of its filled states, over all its element's atoms, and its marks are the means around their 10% and 90% points. Its count includes its share of the bonds, so a formally empty shell has one too.", "Energies are from the Fermi level, and states are counted down to −17 eV. A shell may have gaps between its marks, so its centre is a mean and needn't be a level. Weight in a distant band can pull a mark far out, and the centre too.", "Densities of states are of both spins, and are converged to about 5%, except beside narrow peaks and in dips. Those at the Fermi level are averaged over about 0.1 eV, so beside a steep edge they take in its tail.", "The rest of the states lies in shells that aren't named, such as most elements' outer s, or in no orbital, as between the atoms. Most metals' empty p shells aren't projected on, so their neighbours' counts and shares take in part of that weight.", "The empty d shell of Sr is projected on for the shares, and not for the counts.", "The d shell of Sr is wide enough to take in part of the neighbours' states, so its weight at the Fermi level can be too high."], "values": {"filled_shells": {"Ga 4s": {"electrons_per_atom": 1.1, "centre_eV": -7.12, "lower_mark_eV": -9.6, "upper_mark_eV": -3.0}, "Ga 4p": {"electrons_per_atom": 2.6, "centre_eV": -3.15, "lower_mark_eV": -6.8, "upper_mark_eV": -0.9}, "Al 3p": {"electrons_per_atom": 2.1, "centre_eV": -3.87, "lower_mark_eV": -8.5, "upper_mark_eV": -1.1}}, "states_at_the_fermi_level_per_eV_per_atom": 0.27, "mean_states_per_eV_per_atom_in_ranges_from_the_fermi_level": {"−1.5 to 0 eV": 0.28, "−0.3 to 0 eV": 0.25, "0 to 0.3 eV": 0.23, "0 to 1.5 eV": 0.34}, "shares_at_the_fermi_level_percent": {"Ga 4p": 32, "Al 3p": 23, "Sr 4d": 16, "Ga 4s": 11, "the rest": 18}, "states_at_the_fermi_level_per_eV_per_atom_of_its_element": {"Sr 4d": 0.22, "Ga 4s": 0.071, "Ga 4p": 0.22, "Al 3p": 0.15}}, "structure": {"cell": {"a": 4.364, "c": 11.001}, "sites": [["Sr", "2a", 0, 0, 0], ["Ga", "4e", 0, 0, 0.3841], ["Al", "4d", 0, 0.5, 0.25]], "relaxed_in": "r²SCAN", "starting_structure": "a calculated one from the Materials Project"}, "ground_state": {"method": "r²SCAN", "program": "our DFT code", "energy_above_hull_meV_per_atom": 0, "magnetic_order": "none"}, "notes_on_the_results": {"notes": ["Within 1.5 eV of the Fermi level the density of states, per eV and atom and averaged over about 0.1 eV, is highest (0.50) at +0.60 eV. It stays above half of that from +0.23 to +0.97 eV. Within 1.5 eV of the Fermi level it is lowest (0.17) at −0.50 eV."]}, "run_times": {"this_property": ["Our DFT code, r²SCAN single point with density of states, 2 runs (5 atoms, 9×9×9 k-mesh, 16×16×16 k-mesh for the density of states): 27 to 31 s each on 4 vCPUs (AMD EPYC).", "Of these, the runs added for the analysis of the shells (methods run: r²SCAN) used 2.1 vCPU-minutes.", "Of these, the runs added for the analysis of the Fermi level (methods run: r²SCAN) used 1.8 vCPU-minutes.", "A calculation may also rest on runs that weren't added for it."]}}